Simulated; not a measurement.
{"formula": "Ba2ZnSn3", "space_group": "Fmmm", "property": "optical response and colour of a metal", "method": {"name": "r²SCAN", "program": "dft", "known_error": "In our tests on 21 metals, its reflectance near 633 nm missed the measured one by 4 percentage points in the median, but by 19 to 28 in copper, TiN and AuAl₂, and in an earlier test by 38 in VN."}, "notes": ["The spectrum is that of independent particles, without local fields or spin–orbit coupling. The free electrons' damping isn't calculated, but taken as 0.1 eV. The transitions between bands are smeared by 0.1 eV, and their lifetimes, which would smooth peaks and dips, are left out.", "A reflectance is a flat surface's at normal incidence, and the colour is that of its mirror reflection in daylight. They and ε are means over polarisations. The film is free-standing and has that mean ε, and the sunlight is AM1.5G. The sphere is far smaller than the wavelength, and a value for a range is a mean over photon energy. The dip is the lowest clear local minimum from 390 to 750 nm, and its place is only rough.", "The lowest plasmon is taken as the first energy at which ε₁ rises through zero with an ε₂ under 2, or under 5 if that zero is sharp. The strongest peak of energy loss can lie far higher. Over 8 eV ε₁ often grazes zero, so the plasmon can be many eV wide, and another zero could have counted. Its energy hasn't been tested against measurement."], "structure": {"cell": {"a": 9.495, "b": 10.308, "c": 16.458}, "sites": [["Ba", "8f", 0.25, 0.25, 0.25], ["Ba", "8h", 0, 0.2378, 0], ["Zn", "8i", 0, 0, 0.3324], ["Sn", "8i", 0, 0, 0.1732], ["Sn", "16n", 0.2348, 0, 0.4131]], "relaxed_in": "r²SCAN", "starting_structure": "a calculated one from the Alexandria database"}, "values": {"unscreened_plasma_energy_of_free_electrons_eV": 2.97, "least_unscreened_plasma_energy_over_polarisations_eV": 1.28, "polarisation_of_plasmon_and_onset": "along a", "lowest_plasmon_eV": 10.48, "interband_onset_eV": null, "reflectance_percent": {"450 nm": 41, "550 nm": 46, "633 nm": 46, "650 nm": 46}, "permittivity_at_633_nm": {"ε1": 5.3, "ε2": 19}, "dip_in_reflectance": {"wavelength_nm": 450, "reflectance_percent": 41}, "interband_ε2": {"0.5 eV": 19, "0.75 eV": 15, "1 eV": 14, "1.25 eV": 14, "1.5 eV": 14, "2 eV": 19, "3 eV": 12, "5 eV": 6.3}, "colour_CIELAB": {"L*": 74, "a*": 0, "b*": 4, "C*": 4}, "sunlight_absorbed_by_an_opaque_piece_percent": 54, "daylight_through_a_10_nm_film_percent": 28, "width_of_hyperbolic_range_eV": 0.0, "absorption_of_a_small_sphere_in_water_um2_per_um3": {"400 to 700 nm": 15, "700 to 1350 nm": 6.9}, "mean_interband_ε2_from_800_to_2500_nm": 15}, "ground_state": {"method": "r²SCAN", "program": "dft", "energy_above_hull_meV_per_atom": 27, "magnetic_order": "none"}, "notes_on_the_results": {"notes": ["The free electrons' plasma energy is 2.97 eV (3.8 along a, 1.3 along b and 3.3 along c). The plasmon is given for light polarised along a, where the crystal conducts best. That polarisation's ε₁ first rises through zero at 0.87 eV, but with an ε₂ of 16 that is too damped to count as a plasmon. The lowest zero that is sharp, or has little loss, is the plasmon at 10.48 eV.", "Up to 8 eV, the mean ε₂ of the transitions between bands has a local peak of 19 at 2.0 eV. For light polarised along a, the ε₂ of the transitions between bands is already over 1 at 0.3 eV, the lowest energy that is looked at, so no onset is given. A clear window, in which it stays under 1 just above the plasmon, is looked for only where the plasmon lies under 5 eV.", "At 633 nm, by axis, ε is 3.5 + 25i along a, 5.7 + 7.3i along b and 6.9 + 25i along c. Depending on the polarisation, it reflects 55% along a, 31% along b and 54% along c, a contrast of 24 points.", "The absorption of a small sphere of it in water has no strong, clear peak between 0.5 and 5 eV, but rises to 89 μm² per μm³ by 5 eV. The sphere's plasmon needs ε₁ near −3.5 and a small ε₂.", "From 2.10 eV to 5.25 eV, ε₁ is negative for one polarisation and positive for another, and that is the widest of several such stretches. But to count as hyperbolic it has to be larger in size than ε₂ in both, and no such range is 0.05 eV wide. Within that stretch it comes nearest at 3.83 eV, where ε is −4.5 + 8.7i along a, 5.1 + 8.6i along b and −5.5 + 9.4i along c."]}, "run_times": {"this_property": ["r²SCAN single point with independent-particle optics (12 atoms, 144 k-points, 36-point k-mesh for the optics, 203 bands, k·p interpolation between the k-points): 2.8 min on 4 vCPUs (AMD EPYC)."]}}